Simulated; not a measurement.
{"formula": "Tl3AsSe3", "space_group": "R3m", "property": "the elastic constants, and the bulk, shear and Young's moduli", "method": {"name": "small strains, starting from the crystal as relaxed in optB88-vdW", "program": "VASP 6.6.1", "run_in": "optB88-vdW", "as_run": ["VASP strained the relaxed crystal, in optB88-vdW."], "in_general": "The cell is strained slightly along each independent direction, its atoms are relaxed, and the elastic constants are read from the stresses, in the ground state's own method and magnetic order. The moduli are Hill's means for a dense polycrystal at 0 K. They say how a perfect crystal gives at first, and nothing of when it yields or breaks. Our DFT code, VASP or ABINIT gives the forces and stresses, and our own scripts fit the constants to them. Outside our DFT code they also relax the atoms, and they correct VASP's stress for its cutoff."}, "notes": ["VASP strained the relaxed crystal, in optB88-vdW."], "structure": {"cell": {"a": 10.056, "c": 7.182}, "sites": [["Tl", "9b", 0.1294, 0.8706, 0], ["As", "3a", 0, 0, 0.5928], ["Se", "9b", 0.1258, 0.8742, 0.4437]], "relaxed_in": "optB88-vdW", "starting_structure": "a calculated one from the Materials Project"}, "values": {"bulk_modulus_in_GPa": 22, "shear_modulus_in_GPa": 6, "Young's_modulus_in_GPa": 18}, "notes_on_the_results": {"notes": ["Elastic constants in GPa (atoms relaxed under strains of about 1%, x along a and y in the plane of a and b): C₁₁ = 29.4, C₁₂ = 16.0, C₁₃ = 18.5, C₃₃ = 29.9, C₄₄ = 7.0, C₁₄ = 0.9.", "A polycrystal, by Hill's mean: bulk modulus 21.6 GPa, shear modulus 6.4 GPa, Young's modulus 17.5 GPa, Poisson's ratio 0.37."]}, "run_times": {"this_calculation": ["The learned potential PET-OMat, finite-difference Hessian to precondition DFT's relaxation, 5 runs (7 atoms): 8 to 9 s each on 4 vCPUs (AMD EPYC), summing to 44 s.", "VASP, optB88-vdW relaxation in a fixed cell for the elastic constants, 5 runs (7 atoms, 224 k-points): from 2.2 min (2 steps) to 9.1 min (4 steps) on 16 vCPUs, summing to 32 min.", "VASP, optB88-vdW single point for the elastic constants (7 atoms, 224 k-points): 53 s on 16 vCPUs (AMD EPYC).", "Together these used 8.9 vCPU-hours."]}}